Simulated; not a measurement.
{"formula": "Co7(TeO3)4Br6", "space_group": "C2/c", "property": "relaxed structure and formation energy", "method": {"name": "r²SCAN+U (U = 2.3 eV on Co)", "program": "dft", "known_error": "On oxides and halides with a U in our tests, it missed measured formation enthalpies by 0.03 eV per atom and volumes by 1% on average. Its competing phases and elements may have used any of our builds. Put on one zero, their energies agreed within 0.13 meV per atom in nine of ten, but about one magnetic run in fifty ended in another state."}, "notes": ["The values with spin–orbit coupling rest on a further run, with no atom moved and the spins started along c. All the others leave it out.", "The hull is built from a list of measured and predicted phases of these elements, in the same method. Most of those were relaxed by a learned potential and then loosely by DFT, which in a few left the potential's cell as it was.", "The energies of the metals with a U, and of O₂, F₂ and Cl₂, each have a shift that is fitted to measured formation enthalpies.", "A label such as Co1 counts that element's sites, in the structure's order.", "Our list of phases has no other structure of this formula, so none was compared.", "In our tests on oxides, the gap in r²SCAN with a U missed measured ones by 0.5 eV on average, and was about as often too wide as too narrow.", "r²SCAN+U can choose the wrong magnetic order, or give one to a crystal that really has none."], "caution": "Some of these results are doubtful; see the notes after them.", "structure": {"cell": {"a": 20.838, "b": 8.573, "c": 14.76, "beta": 124.43}, "sites": [["Co", "4a", 0, 0, 0], ["Co", "8f", 0.1629, 0.1048, 0.1601], ["Co", "8f", 0.2109, 0.307, 0.8782], ["Co", "8f", 0.2112, 0.3201, 0.3813], ["Te", "8f", 0.1185, 0.009, 0.4015], ["Te", "8f", 0.1784, 0.5025, 0.1416], ["Br", "8f", 0.0485, 0.2435, 0.1441], ["Br", "8f", 0.092, 0.1814, 0.6781], ["Br", "8f", 0.1157, 0.4865, 0.8862], ["O", "8f", 0.0958, 0.0295, 0.007], ["O", "8f", 0.1843, 0.18, 0.4716], ["O", "8f", 0.1984, 0.1366, 0.9601], ["O", "8f", 0.2114, 0.2985, 0.1435], ["O", "8f", 0.2258, 0.4983, 0.3001], ["O", "8f", 0.2318, 0.1114, 0.3262]], "relaxed_in": "r²SCAN+U (U = 2.3 eV on Co)", "before_relaxation": {"source": "a calculated one from the Materials Project", "space_group": "C2/c", "cell": {"a": 20.891, "b": 8.642, "c": 14.839, "beta": 124.65}, "sites": [["Co", "4a", 0, 0, 0], ["Co", "8f", 0.1649, 0.1023, 0.1611], ["Co", "8f", 0.2097, 0.3126, 0.8765], ["Co", "8f", 0.2104, 0.3162, 0.3805], ["Te", "8f", 0.1177, 0.007, 0.4003], ["Te", "8f", 0.1751, 0.4984, 0.1381], ["Br", "8f", 0.0511, 0.2404, 0.15], ["Br", "8f", 0.0887, 0.1863, 0.6749], ["Br", "8f", 0.1158, 0.4871, 0.889], ["O", "8f", 0.0958, 0.0316, 0.0076], ["O", "8f", 0.1833, 0.1794, 0.4695], ["O", "8f", 0.1982, 0.1399, 0.9573], ["O", "8f", 0.2111, 0.2964, 0.1421], ["O", "8f", 0.2231, 0.495, 0.2992], ["O", "8f", 0.2351, 0.1119, 0.3269]]}}, "values": {"formation_energy_eV_per_atom": -1.102, "energy_above_hull_meV_per_atom": 0, "band_gap_eV": 2.88, "gap_is_direct": true, "least_direct_gap_eV": 2.88, "density_g_per_cm3": 4.87, "volume_Å3_per_atom": 18.75, "magnetic_order": "ferrimagnetic", "kind_of_order_is_decided_in_this_method": true, "net_moment_μB_per_formula_unit": 3.0, "formation_energy_with_spin_orbit_eV_per_atom": -1.094, "band_gap_with_spin_orbit_eV": 2.86, "dimensions_of_bonding": 3, "is_polar": false, "nearest_neighbours_Å": {"Te–O": 1.86, "Co–O": 1.96, "Co–Br": 2.55}, "neighbours": {"Co1": "2 O at 1.96 Å (180° apart) and 4 Br (2 at 2.70 and 2 at 2.73 Å) [CoO₂Br₄ octahedron, angles 83 to 97°]", "Co2": "4 O at 1.98 to 2.24 Å and 2 Br at 2.55 and 2.95 Å [CoO₄Br₂ octahedron, uneven bonds, angles 76 to 102°]", "Co3": "4 O at 2.01 to 2.15 Å and 2 Br at 2.57 and 2.78 Å [CoO₄Br₂ octahedron, angles 80 to 99°]", "Co4": "4 O at 2.03 to 2.11 Å, 2 Br at 2.62 and 3.28 Å and 2 Co at 3.15 and 3.20 Å [CoO₄Br₂ octahedron, uneven bonds, angles 74 to 110°; 1 more O at 3.38 Å]", "Te1": "3 O (1 at 1.86, 1 at 1.87 and 1 at 1.90 Å) [TeO₃ trigonal pyramid]", "Te2": "3 O (1 at 1.87, 1 at 1.90 and 1 at 1.96 Å) [TeO₃ trigonal pyramid]", "Br1": "3 Co (1 at 2.55, 1 at 2.73 and 1 at 3.28 Å, the nearest two 68° apart)", "Br2": "3 Co (1 at 2.70, 1 at 2.78 and 1 at 2.95 Å)", "Br3": "2 Co at 2.57 and 2.62 Å (76° apart)", "O1, O2, O3, O4 and O6": "1 Te at 1.86 to 1.90 Å and 2 Co at 1.96 to 2.11 Å", "O5": "1 Te at 1.96 Å and 3 Co (1 at 2.07, 1 at 2.15 and 1 at 2.24 Å)"}, "shortest_distances_of_other_pairs_Å": {"Co–Co": 2.97, "Co–Te": 3.05}, "lowest_mixture_of_other_formulas": [{"formula": "Co5(TeO3)4Br2", "space_group": "C2/c", "share_of_atoms": 0.793, "formation_energy_eV_per_atom": -1.195, "structure_is_from": "the Materials Project"}, {"formula": "CoBr2", "space_group": "P-3m1", "share_of_atoms": 0.207, "formation_energy_eV_per_atom": -0.703, "structure_is_from": "the Materials Project"}], "energy_above_that_mixture_meV_per_atom": -9}, "notes_on_the_results": {"notes": ["DFT reaches this structure both by itself and after a learned potential has taken the relaxation's first steps. No distortion of lower symmetry was looked for, except any that an order of spins or orbitals brings, so the crystal may be unstable against one.", "Through its 4 Br and 2 O, Co1 shares faces with 2 Co, and corners with 4 Co (Co–Br–Co 133 to 166°) and 2 Te. Through its 2 Br and 4 O, Co2 shares a face with 1 Co, edges with 2 Co and 1 Te, and corners with 2 Co (Co–O/Br–Co 103 to 128°) and 2 Te. Through their 2 Br and 4 O, Co3 and Co4 each share edges with 3 Co, and corners with 2 Co (Co–Br/O–Co 103 to 166°) and 4 Te. Through its 3 O, Te1 shares corners with 6 Co. Through its 3 O, Te2 shares an edge with 1 Co, and corners with 5 Co.", "The formation energy is relative to Co's fitted energy, trigonal Te, solid Br₂ and O₂'s fitted energy.", "The relaxed crystal is itself among the listed phases, one from the Materials Project, and the Materials Project or the COD lists a sample in its space group.", "Occupations of the d shells' natural orbitals, out of 1 for each spin, with U = 2.3 eV on Co: Co1, majority 1.00 × 4, 0.98 and minority 1.00, 0.99, 0.16, 0.10, 0.05; Co2, majority 1.00 × 3, 0.99 × 2 and minority 0.99 × 2, 0.14, 0.10, 0.06; Co3, majority 1.00 × 3, 0.99 × 2 and minority 0.99 × 2, 0.14, 0.10, 0.04; Co4, majority 1.00 × 3, 0.99 × 2 and minority 0.99 × 2, 0.13, 0.09, 0.04.", "The electrons with a U may settle in several states, and this is the lowest that a search found in this cell.", "The band gap is direct, at Γ. Both edges of the gap belong to the majority spin. The conduction bands are as low at the zone-boundary point k = (0.5, 0.5, 0), to within 0.01 eV. Here k is in the reciprocal axes of the conventional cell."]}, "run_times": {"relaxation_and_ground_state": ["The learned potential PET-OMat, first guess at the structure, which DFT may not use (58 atoms): 9 s on 4 vCPUs (Intel Xeon).", "r²SCAN+U single point, 92 runs: from 10 s (58 atoms, 12 k-points, light settings) to 1.8 min (58 atoms, 12 k-points, spin-polarised, light settings) on 16 vCPUs, summing to 67 min.", "r²SCAN+U search for the lowest filling of the orbitals, 2 runs (58 atoms, 3 k-points, spin-polarised, light settings): 7.2 to 14 min each on 16 vCPUs.", "r²SCAN+U search for the lowest filling of the orbitals (58 atoms, 3 k-points, spin-polarised, light settings): 2.5 min on 4 vCPUs (AMD EPYC).", "r²SCAN+U relaxation, 2 runs (58 atoms, 12 k-points, spin-polarised): 49 s (6 steps) and 50 s (4 steps) on 16 vCPUs (AMD EPYC).", "r²SCAN+U single point with band energies, 3 runs (58 atoms, spin-polarised): from 36 s (12 k-points, bands at 11 k-points) to 2.1 min (45 k-points, bands at 19 k-points) on 16 vCPUs, summing to 4.2 min.", "r²SCAN+U+SOC single point with band energies (58 atoms, 12 k-points, bands at 11 k-points): 3.2 min on 16 vCPUs (AMD EPYC).", "Together these used 26 vCPU-hours."]}}